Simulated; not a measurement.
{"formula": "Sc5Co2In2Ga", "space_group": "P4/mbm", "property": "electric field gradients and quadrupole couplings", "method": {"name": "r²SCAN", "program": "dft", "known_error": "In our tests on 74 crystals, none a known magnet or with a U, 83 quadrupole couplings lay typically 10% from the measured ones, but small ones can be far off, and in four salts with nearly degenerate d orbitals Fe's Mössbauer splittings were mostly 1.6 to 3 times too large."}, "notes": ["The gradients are for atoms at rest. Vzz is the tensor's principal value of largest size. A coupling is the size of eQVzz/h, for the isotope's tabulated quadrupole moment Q (Stone, IAEA, INDC(NDS)-0833, 2021). A site's number counts its element's sites in the structure's order.", "Spin–orbit coupling is left out, which can move the gradients at and beside In. In our tests it moved some heavy elements' by next to nothing, and Bi's in Bi₂Se₃ by over half.", "The gradients are those of the magnetic state, whose order, uneven filling of the orbitals or slight distortion can give a site a gradient or an asymmetry that the structure's symmetry forbids. Where it makes a site's atoms differ, the largest is given. An NQR line leaves out the hyperfine field of that order, which would split it.", "The remaining notes are on the crystal's structure and ground state.", "r²SCAN puts the magnetic metals Cr, Fe and Co too low in energy beside many of their compounds, so one that has been made can seem unstable, most of all where that element is among its competing phases.", "r²SCAN can give a metal moments that are too large, or that the real one lacks, and can choose the wrong order."], "caution": "Some of these results are doubtful; see the notes after them.", "values": {"sites": {"Sc1": {"Vzz_1e21_V_per_m2": 4.39, "asymmetry": 0.26, "isotope": "45Sc", "quadrupole_coupling_size_MHz": 23.3, "highest_NQR_line_MHz": 4.97}, "Sc2": {"Vzz_1e21_V_per_m2": 4.01, "asymmetry": 0.67, "isotope": "45Sc", "quadrupole_coupling_size_MHz": 21.4, "highest_NQR_line_MHz": 4.36}, "Co": {"Vzz_1e21_V_per_m2": 5.74, "asymmetry": 0.37, "isotope": "59Co", "quadrupole_coupling_size_MHz": 58.3, "highest_NQR_line_MHz": 12.3}, "In": {"Vzz_1e21_V_per_m2": -6.1, "asymmetry": 0.32, "isotope": "115In", "quadrupole_coupling_size_MHz": 114, "highest_NQR_line_MHz": 18.8}, "Ga": {"Vzz_1e21_V_per_m2": 6.34, "asymmetry": 0.0, "Vzz_axis": "along c", "isotope": "69Ga", "quadrupole_coupling_size_MHz": 26.2, "highest_NQR_line_MHz": 13.1}}}, "structure": {"cell": {"a": 10.982, "c": 3.227}, "sites": [["Sc", "2c", 0, 0.5, 0.5], ["Sc", "8j", 0.073, 0.2047, 0.5], ["Co", "4g", 0.3694, 0.8694, 0], ["In", "4g", 0.173, 0.673, 0], ["Ga", "2a", 0, 0, 0]], "relaxed_in": "r²SCAN", "starting_structure": "a calculated one from the Alexandria database"}, "ground_state": {"method": "r²SCAN", "program": "dft", "energy_above_hull_meV_per_atom": 119, "magnetic_order": "antiferromagnetic", "kind_of_order_is_decided_in_this_method": false}, "notes_on_the_results": {"notes": ["At Ga, a coarser mesh of k-points changes the gradient by 6%.", "By Löwdin's projections, Ga's p orbital along the axis of Vzz holds 0.81 electrons, and the two across it 0.99 each on average. These counts move charge from anions to cations, so they compare only between sites with like neighbours, and to about 0.03 electron. In our tests an imbalance of under 0.2 electron followed the gradient poorly.", "At Sc1, Sc2, Co and In, a coarser mesh of k-points may change the gradient by up to a quarter, or by 0.04 × 10²¹ V/m² where it is small.", "The remaining notes are on the crystal's structure and ground state.", "The magnetic order is undecided, since the lowest states are too close to rank with confidence."]}, "run_times": {"this_property": ["r²SCAN single point with electric field gradients, 2 runs (20 atoms, spin-polarised): 2.4 min (256 k-points) and 4.5 min (500 k-points) on 16 vCPUs (Intel Xeon).", "r²SCAN single point (20 atoms, 256 k-points, spin-polarised): 3.5 min on 16 vCPUs (Intel Xeon).", "Together these used 2.8 vCPU-hours."]}}